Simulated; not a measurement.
{"material": "amorphous Si₈₄Ca₁₆ oxynitride with 65% N", "family": "silicate glasses and oxynitrides", "design": {"base": "Si", "second": "Ca", "second_percent": 16, "third": null, "third_percent": 0, "fourth": null, "fourth_percent": 0, "nitrogen": 65}, "nominal_atomic_percent": {"Ca": 6.7, "N": 37.79, "O": 20.35, "Si": 35.17}, "method": "One cell of this glass, which learned potentials quenched from the melt and DFT then relaxed. One cell's values scatter about the glass's. Springs kept the hot anions from pairing. So fast a quench leaves more disorder than a real glass has, and the composition may really crystallise or unmix. VASP then calculated the cells in r²SCAN+rVV10 at one k-point, without spin. A cell counts as relaxed if no force is over 0.15 eV/Å. A learned potential proposes how the ions follow a strain or a field, and directions in which it slides are pinned. That can leave one cell's modulus a fifth too high. The moduli are Voigt's averages, an upper bound. Neighbours are counted within 1.32 times the cation's usual distance to its three nearest anions, and their means are over the cations. The mean bond length averages each kind of bond's median. The formation energy is from the elements' crystals and molecules, whose runs had their own cutoff and k-meshes, with no correction. The electrons' responses are plain r²SCAN's. The spectrum is of independent electrons on a finer mesh, with the empty bands raised by HSE06's shift. Tauc's line is fitted where α is 30,000 to 200,000 per cm, and no gap is given where it ends well below the cells' lowest transitions. The index is at 633 nm, from ε∞ in a finite field, with that spectrum's dispersion.", "check_against_measurements": {"summary": "Against measurements on dense films and bulk glasses of oxides and oxynitrides, this method's mean error, and its root-mean-square error in a change, were: density 1% low and 5% (45 cases); Young's modulus 18% low and 21% (29 cases); index 1% high and 3% (34 cases); dielectric constant κ 3% low and 37% (76 cases); Tauc gap 13% low and 23% (31 cases, and 1 with no value). Over amorphous materials of all sorts, they were 1% high and 2% for 50 bond lengths, and 1% high and 13% for 53 coordination numbers. No formation energy or thermal conductivity was compared.", "properties": {"density": {"bar": "met", "least_change_taken_as_resolved": "12%"}, "Young's modulus": {"bar": "missed, with an error in a change of 21% (23% among films), against a bar of 11% and 64% for predicting no change", "least_change_taken_as_resolved": "26%"}, "refractive index": {"bar": "missed, with an error in a change of 4.1% among films, against a bar of 3.5% and 19% for predicting no change", "least_change_taken_as_resolved": "7%"}, "dielectric constant κ": {"bar": "missed, with an error in a change of 37% (45% among films), against a bar of 15% and 90% for predicting no change", "least_change_taken_as_resolved": "57%"}, "Tauc gap": {"bar": "missed, with an error in a change of 23%, against a bar of 9% and 39% for predicting no change", "least_change_taken_as_resolved": "26%"}, "mean bond length": {"bar": "missed, with an error in a change of 2.7% among films, against a bar of 2% and 22% for predicting no change", "least_change_taken_as_resolved": "4%"}, "mean coordination number": {"bar": "missed, with an error in a change of 13% (15% among films), against a bar of 10% and 69% for predicting no change", "least_change_taken_as_resolved": "17%"}}}, "atoms_in_the_cell": {"Ca": 6, "N": 36, "O": 20, "Si": 34}, "density_g_per_cm3": 3.005, "youngs_modulus_gpa": 183.233, "mean_coordination": 4.45, "mean_bond_length_angstrom": 1.903, "formation_energy_ev_per_atom": -1.789, "bulk_modulus_gpa": 114.52, "shear_modulus_gpa": 74.284, "failures": [], "structure_from_the_learned_potential": {"cubic_cell_side_angstrom": 10.39, "positions_angstrom": {"Ca": [[2.613, 9.224, 3.582], [1.927, 10.103, 0.103], [10.238, 6.495, 8.999], [5.786, 5.23, 0.229], [8.543, 1.017, 9.221], [3.962, 5.367, 3.907]], "N": [[1.359, 4.917, 3.354], [2.714, 8.328, 1.374], [3.396, 9.232, 6.387], [4.451, 7.614, 4.192], [6.957, 1.321, 1.923], [4.543, 0.56, 4.627], [9.381, 4.666, 7.663], [1.124, 6.017, 0.863], [2.475, 2.416, 3.808], [0.369, 8.67, 6.454], [7.416, 0.857, 4.448], [0.623, 0.819, 5.318], [5.102, 0.788, 7.935], [8.146, 5.488, 9.921], [6.079, 9.068, 5.805], [6.858, 6.265, 3.438], [9.322, 8.933, 4.457], [8.432, 10.367, 6.78], [4.07, 1.388, 1.752], [5.27, 7.118, 1.432], [2.842, 1.723, 6.598], [1.077, 2.599, 1.487], [6.213, 10.328, 0.121], [3.145, 4.047, 1.284], [5.043, 3.185, 3.705], [7.653, 3.556, 4.047], [9.232, 5.066, 2.205], [0.656, 10.178, 2.414], [3.539, 6.201, 9.843], [6.221, 9.21, 2.937], [4.579, 6.799, 7.121], [0.246, 7.567, 2.556], [5.087, 2.565, 10.144], [4.283, 8.605, 9.398], [0.859, 3.598, 5.776], [2.391, 1.941, 9.676]], "O": [[6.821, 8.952, 8.366], [8.926, 2.399, 6.385], [4.711, 3.856, 7.856], [6.384, 2.395, 6.2], [1.689, 10.266, 8.171], [0.434, 8.393, 10.212], [2.506, 5.811, 5.578], [7.164, 2.969, 8.625], [10.342, 1.048, 0.116], [2.093, 7.583, 8.059], [5.613, 4.838, 5.587], [9.463, 3.259, 10.324], [0.456, 2.281, 8.145], [6.678, 5.454, 7.903], [7.214, 4.043, 1.527], [8.582, 9.379, 1.692], [10.224, 6.17, 5.183], [1.391, 4.241, 9.538], [9.313, 1.888, 2.722], [8.362, 7.601, 6.6]], "Si": [[0.29, 5.861, 2.377], [1.981, 1.507, 8.071], [5.778, 7.48, 3.016], [2.355, 5.126, 0.139], [7.674, 4.937, 2.978], [4.614, 8.021, 5.807], [7.075, 9.965, 1.678], [0.705, 2.745, 10.137], [10.073, 3.367, 6.964], [7.748, 1.414, 6.017], [9.95, 10.055, 5.686], [3.497, 2.511, 0.485], [9.825, 9.049, 2.807], [1.166, 7.724, 1.082], [7.424, 8.929, 6.849], [4.074, 0.506, 6.382], [1.171, 5.152, 5.089], [5.62, 1.406, 0.91], [7.948, 4.607, 8.489], [8.642, 4.449, 0.725], [6.096, 10.095, 4.388], [5.31, 5.231, 7.111], [1.641, 2.112, 5.295], [5.526, 2.528, 8.445], [5.532, 9.738, 9.032], [1.859, 8.945, 7.174], [3.645, 7.255, 8.483], [9.674, 7.633, 5.573], [7.799, 2.025, 3.233], [6.149, 3.45, 4.882], [0.094, 1.238, 1.827], [4.092, 1.87, 3.498], [4.01, 7.67, 0.549], [1.949, 3.509, 2.57]]}}, "structure_relaxed_by_dft": {"cubic_cell_side_angstrom": 10.372, "positions_angstrom": {"Ca": [[2.604, 9.184, 3.583], [1.943, 10.092, 0.107], [10.207, 6.529, 8.966], [5.778, 5.213, 0.213], [8.561, 1.081, 9.174], [3.963, 5.35, 3.884]], "N": [[1.378, 4.912, 3.349], [2.721, 8.316, 1.379], [3.379, 9.214, 6.374], [4.431, 7.598, 4.168], [6.967, 1.315, 1.909], [4.522, 0.541, 4.607], [9.365, 4.69, 7.636], [1.127, 6.007, 0.864], [2.46, 2.397, 3.794], [0.35, 8.644, 6.472], [7.386, 0.857, 4.451], [0.609, 0.811, 5.325], [5.089, 0.777, 7.915], [8.141, 5.497, 9.91], [6.066, 9.041, 5.786], [6.846, 6.257, 3.453], [9.311, 8.91, 4.454], [8.403, 10.34, 6.772], [4.073, 1.388, 1.741], [5.27, 7.085, 1.428], [2.833, 1.723, 6.579], [1.069, 2.599, 1.476], [6.212, 10.307, 0.111], [3.146, 4.039, 1.277], [5.026, 3.171, 3.72], [7.644, 3.547, 4.058], [9.222, 5.063, 2.212], [0.662, 10.161, 2.41], [3.535, 6.191, 9.826], [6.212, 9.193, 2.92], [4.565, 6.795, 7.104], [0.26, 7.558, 2.557], [5.091, 2.553, 10.108], [4.263, 8.597, 9.382], [0.844, 3.586, 5.759], [2.391, 1.94, 9.656]], "O": [[6.789, 8.898, 8.349], [8.895, 2.394, 6.418], [4.69, 3.858, 7.842], [6.357, 2.391, 6.216], [1.68, 10.254, 8.16], [0.447, 8.392, 10.194], [2.523, 5.772, 5.583], [7.16, 2.987, 8.616], [10.329, 1.042, 0.111], [2.08, 7.56, 8.043], [5.609, 4.842, 5.581], [9.44, 3.252, 10.305], [0.446, 2.288, 8.144], [6.653, 5.459, 7.908], [7.197, 4.051, 1.532], [8.579, 9.349, 1.687], [10.219, 6.157, 5.157], [1.393, 4.23, 9.512], [9.306, 1.887, 2.732], [8.343, 7.569, 6.595]], "Si": [[0.299, 5.854, 2.383], [1.98, 1.513, 8.052], [5.774, 7.469, 3.006], [2.353, 5.117, 0.133], [7.668, 4.929, 2.99], [4.598, 8.003, 5.785], [7.072, 9.939, 1.66], [0.706, 2.738, 10.107], [10.048, 3.377, 6.954], [7.728, 1.408, 6.016], [9.919, 10.03, 5.694], [3.506, 2.509, 0.476], [9.814, 9.033, 2.807], [1.172, 7.714, 1.083], [7.402, 8.898, 6.838], [4.062, 0.502, 6.363], [1.179, 5.132, 5.081], [5.625, 1.402, 0.903], [7.938, 4.624, 8.473], [8.631, 4.455, 0.729], [6.078, 10.07, 4.373], [5.291, 5.234, 7.103], [1.628, 2.102, 5.284], [5.523, 2.524, 8.403], [5.519, 9.717, 9.013], [1.847, 8.929, 7.167], [3.635, 7.245, 8.467], [9.655, 7.61, 5.569], [7.786, 2.02, 3.234], [6.138, 3.451, 4.886], [0.096, 1.238, 1.825], [4.082, 1.856, 3.486], [4.011, 7.654, 0.55], [1.948, 3.499, 2.558]]}}, "run_times": ["melt and quench on the learned potential PET-MAD-S 1.6 (with VASP's single points, to correct its pressure), 6 runs (96 to 101 atoms): 4,132 to 4,890 s each on 4 vCPUs (Intel Xeon).", "r²SCAN+rVV10 relaxation in VASP, 6 runs (96 to 101 atoms): 315 to 1,695 s each on 16 vCPUs (AMD EPYC).", "r²SCAN response to a field in VASP, 3 runs (100 to 101 atoms): 1,265 to 1,486 s each on 16 vCPUs (AMD EPYC).", "r²SCAN+rVV10 force constants in VASP, 3 runs (100 to 101 atoms): 364 to 592 s each on 16 vCPUs (AMD EPYC, Intel Xeon).", "r²SCAN+rVV10 elastic constants in VASP, 6 runs (96 to 101 atoms): 607 to 1,612 s each on 16 vCPUs (AMD EPYC, Intel Xeon).", "HSE06 levels in VASP, 4 runs (100 to 101 atoms): 147 to 1,375 s each on 16 vCPUs (AMD EPYC).", "r²SCAN optical spectrum in VASP, 4 runs (100 to 101 atoms): 318 to 1,792 s each on 16 vCPUs (AMD EPYC, Intel Xeon).", "r²SCAN response to a field in VASP, with no result: 125 s on 16 vCPUs (Intel Xeon)."]}